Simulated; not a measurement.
{"formula": "La6Pt3Te", "space_group": "P2_1/m", "property": "electric field gradients and quadrupole couplings", "method": {"name": "r²SCAN", "program": "dft", "known_error": "These runs use's own PAW data, which differ from the ground state's."}, "notes": ["The gradients are for atoms at rest. Vzz is the tensor's principal value of largest size. A coupling is the size of eQVzz/h, for the isotope's tabulated quadrupole moment Q (Stone, IAEA, INDC(NDS)-0833, 2021). A site's number counts its element's sites in the structure's order.", "Spin–orbit coupling is left out, which can move the gradients at and beside Pt and Te. In our tests it moved some heavy elements' by next to nothing, and Bi's in Bi₂Se₃ by over half."], "caution": "Some of these results are doubtful; see the notes after them.", "structure": {"cell": {"a": 12.337, "b": 4.275, "c": 12.964, "beta": 110.58}, "sites": [["La", "2e", 0.0386, 0.25, 0.3858], ["La", "2e", 0.0841, 0.25, 0.923], ["La", "2e", 0.2591, 0.25, 0.6979], ["La", "2e", 0.4344, 0.25, 0.1224], ["La", "2e", 0.5756, 0.25, 0.4407], ["La", "2e", 0.7604, 0.25, 0.7294], ["Pt", "2e", 0.0873, 0.25, 0.1591], ["Pt", "2e", 0.5071, 0.25, 0.7147], ["Pt", "2e", 0.8287, 0.25, 0.4725], ["Te", "2e", 0.6959, 0.25, 0.0855]], "relaxed_in": "r²SCAN", "starting_structure": "a calculated one from the Alexandria database"}, "values": {"sites": {"La1": {"Vzz_1e21_V_per_m2": -8.42, "asymmetry": 0.46, "isotope": "139La", "quadrupole_coupling_size_MHz": 41.9, "highest_NQR_line_MHz": 8.79}, "La2": {"Vzz_1e21_V_per_m2": -0.51, "asymmetry": 0.33, "isotope": "139La", "quadrupole_coupling_size_MHz": 2.55, "highest_NQR_line_MHz": 0.54}, "La3": {"Vzz_1e21_V_per_m2": 6.3, "asymmetry": 0.1, "isotope": "139La", "quadrupole_coupling_size_MHz": 31.4, "highest_NQR_line_MHz": 6.72}, "La4": {"Vzz_1e21_V_per_m2": 9.33, "asymmetry": 0.21, "isotope": "139La", "quadrupole_coupling_size_MHz": 46.4, "highest_NQR_line_MHz": 9.91}, "La5": {"Vzz_1e21_V_per_m2": 5.5, "asymmetry": 0.53, "isotope": "139La", "quadrupole_coupling_size_MHz": 27.4, "highest_NQR_line_MHz": 5.7}, "La6": {"Vzz_1e21_V_per_m2": -8.74, "asymmetry": 0.69, "isotope": "139La", "quadrupole_coupling_size_MHz": 43.5, "highest_NQR_line_MHz": 8.86}, "Pt1": {"Vzz_1e21_V_per_m2": -32.7, "asymmetry": 0.71, "Vzz_axis": "towards a neighbouring La"}, "Pt2": {"Vzz_1e21_V_per_m2": -23.9, "asymmetry": 0.94, "Vzz_axis": "at 90° to its shortest bond (to La)"}, "Pt3": {"Vzz_1e21_V_per_m2": -27.6, "asymmetry": 0.57, "Vzz_axis": "at 83° to its shortest bond (to La)"}, "Te": {"Vzz_1e21_V_per_m2": 4.12, "asymmetry": 0.22}}}, "ground_state": {"method": "r²SCAN", "program": "dft", "energy_above_hull_meV_per_atom": 49, "magnetic_order": "none"}, "notes_on_the_results": {"notes": ["By Löwdin's projections in the DFT code, Pt1's d orbitals hold 8.94 electrons, and dxy + dx²−y² − (dxz + dyz)/2 − dz² is −0.04, with z along the axis of Vzz; Pt2's d orbitals hold 8.88 electrons, and dxy + dx²−y² − (dxz + dyz)/2 − dz² is −0.02, with z along the axis of Vzz; Pt3's d orbitals hold 8.96 electrons, and dxy + dx²−y² − (dxz + dyz)/2 − dz² is −0.03, with z along the axis of Vzz. These counts move charge from anions to cations, so they compare only between sites with like neighbours, and to about 0.03 electron. A positive imbalance makes Vzz more positive, but uneven p orbitals, which aren't counted, often outweigh it.", "The gradient at Pt1, Pt2 and Pt3 is what is left of large parts that cancel.", "At La1, La2, La3, La4, La5, La6 and Te, a coarser mesh of k-points may change the gradient by up to a quarter, or by 0.04 × 10²¹ V/m² where it is small.", "We haven't compared a gradient at Pt1, Pt2 and Pt3 with measurement, so the known error doesn't cover it.", "Where the asymmetry is near 1, Vzz's sign and axis say little."]}, "run_times": {"this_property": ["r²SCAN single point with electric field gradients (20 atoms, 300 k-points): 2.3 min on 16 vCPUs (Intel Xeon).", "r²SCAN single point with electric field gradients on a coarser k-mesh as a check (20 atoms, 144 k-points): 2.8 min on 4 vCPUs (Intel Xeon).", "r²SCAN single point (20 atoms, 144 k-points): 96 s on 16 vCPUs (Intel Xeon).", "Together these used 74 vCPU-minutes."]}}